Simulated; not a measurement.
{"title": "Selective deposition: a molecule's loss from a full layer of APTES [(3-aminopropyl)triethoxysilane] on methylated amorphous SiO₂ (a model of SiOCH), with 2.8 Si–CH₃ and 1.4 OH per nm², by heat", "notation": "A star marks what is bound to the surface. Where an atom or a bond is called the face's, it may be the layer's.", "scope": "Only a few sorts of loss were searched, and “the by-product” is whatever leaves the layer. The molecule's going back as it came isn't among them. A step that takes a proton of the face's was tried only for a molecule with one nearby. No other isomer of what leaves was searched.", "series": [{"series": "Selective deposition: a molecule's loss from a layer of APTES [(3-aminopropyl)triethoxysilane] on each surface, by heat", "what_changes": "the surface"}, {"series": "Selective deposition: a molecule's loss from a layer of each inhibitor on methylated amorphous SiO₂ (a model of SiOCH), with 2.8 Si–CH₃ and 1.4 OH per nm², by heat", "what_changes": "the inhibitor"}], "method": {"slab": "The slab was cut from a glass that the learned potential PET-MAD-S 1.6 quenched from the melt, and that r²SCAN+rVV10 relaxed to zero stress. Its lower part is held, and the cut bonds there are capped with H or OH. That potential chose which silanols to condense, and CH₃ then took the place of four of the six OH that were left. One OH lies in the open, and the other is sheltered, on a Si that also bears a CH₃. r²SCAN+rVV10 relaxed that, and found none of a learned potential's annealed forms lower. It carries a layer of SiC₇H₁₈NO₂ from APTES, held by Si–O bonds, in place of some of the face's H (APTES + H* → SiC₇H₁₈NO₂* + C₂H₆O), with 1 in the cell, or 0.7 per nm². Learned potentials proposed that packing, and it's full by our own criterion. For each sort of loss up to three molecules were tried, from the half that the potential finds better held (or the nearest pairs, for a disulfide), and the easiest is given. A weaker one may go sooner, and the last ones later. For this record DFT relaxed all but the 34 held atoms of the slab's 137 (Si₃₀C₁₁H₃₇NO₅₈), in a periodic cell of 12.05 by 12.04 Å at 91° (1.45 nm²) that is 30 Å high.", "dft": "Plane-wave PAW DFT, with a cutoff of 540 eV (around which the plane waves fade out), the Γ point alone, Gaussian smearing of 0.01 eV and a dipole correction. Each gas is one molecule in a box, at the same cutoff. Structures were converged on r²SCAN+rVV10's own forces, to 0.03 eV/Å unless a doubt says otherwise, by our optimiser, in which a learned potential only chooses the next point. Each energy is then a single point with a search for lower electronic states, magnetic ones included. The values in HSE06-D3(BJ), optB88-vdW, rev-vdW-DF2 and ωB97M-V are such single points on r²SCAN+rVV10's structures, and not those methods' own minima or saddles.", "search_for_reactions": "The sorts of reaction were chosen by rule, from the molecule's groups and the face's sites. Each was searched with the potential PET-MAD (PET-MAD-S 1.6, learned from r²SCAN without spin), with D3(BJ) added, from many conformers at a few sites of each kind, by climbing from half-made bonds and by driving them. DFT followed the likeliest paths of the likeliest sorts, going by their tops and by how firmly their products are held. A product is its own path's, and a lower one may lie at another site. No barrier was searched for between the layer and a path's own start. A lower path, or another reaction altogether, may exist.", "warnings": "The optimiser's points go through the program's interface for dynamics, which can warn of a trajectory's energy whenever the search jumps to an unrelated structure. A real change of electronic state at a given structure shows against its single point, and is then listed as a doubt.", "states": "All of these are r²SCAN+rVV10's, unless a key names another method. An atom's number is its place in the cell, and a bonded neighbour is any atom within about 1.3 times the sum of the covalent radii, which at a saddle can be a mere contact. Energies count from the surface before the step, with any arriving gas far away. An imaginary wavenumber is from DFT's curvature along a direction that the optimiser's model gave, so its size is a lower limit. A slab's gap and edges are those of the whole thin slab at its k-points, surface states and underside included, so they aren't the material's own. Where a molecule has no bound empty level, its LUMO is a state of its box. The dipole is the whole cell's, and is positive where its positive end is on top. Positions are those of the molecule and the atoms that hold it, with the vacuum along +z."}, "known_errors": ["This method's transition states missed our check against measurements: r²SCAN+rVV10 put 18 of 19, mostly of small molecules on silicon and metals, lower against the gas than experiments do, and was off by 0.38 eV on average (76% of their mean size, or 3.7 decades in a rate at 250 °C), and rev-vdW-DF2 by 0.30 eV (59%). A second check judged r²SCAN+rVV10's mean errors by pass marks that we fixed beforehand. Its measurements are mostly of small molecules, and its desorptions mostly of weakly bound ones, near 200 K. The 55 free-energy barriers to desorption from metals were 22% off, mostly too high, which passes, but is no better than guessing one value for all (rev-vdW-DF2 was 30% off, mostly too low, and misses). Without Au and Ag r²SCAN+rVV10's error is 32%, which would miss. The 31 on bare oxides and graphite were 18% off, which passes (rev-vdW-DF2 was 29% off, and misses). The 20 prefactors of desorption were 1.5 decades off, mostly too high, which only just passes, but is no better than guessing one value for all. The 16 free-energy barriers to a first reaction on metals were 26% off, mostly too low, which misses (rev-vdW-DF2 was 26% off, mostly too low, and misses). The 14 free-energy barriers to a layer's decomposition on metals were 51% off, mostly too high, which misses, and is no better than guessing one value for all (rev-vdW-DF2 was 50% off, and misses). The worst was four times too high, in a perfect layer that left its fragments no free site, and 3 more layers gave no value. The 10 chances that a precursor reacts at a collision were 4.2 decades off, too high in 8, which misses, and is no better than guessing one value for all (rev-vdW-DF2 was 4.0 decades off, too high in 8, and misses). About half of those references are our estimates from the dose that saturates a face, whereas the calculation is for its best site. The 12 chances that H₂ or CH₄ reacts at a collision with a metal were 1.6 decades off, too high in 12, which passes (rev-vdW-DF2 was 1.0 decades off, too high in 10, and passes). The 43 full layers' densities were 27% off, which misses. On metals the outcome was right for 42 of 43 molecules that react on heating, and 18 of 27 that leave whole, which misses. Another 5 of its slowest cases hadn't ended. No rate was checked for a precursor of Mo, Ru or Hf, on a native oxide, or for any precursor on a layer.", "Outside the rates, energies are electronic ones, extrapolated to no smearing, with no zero-point, thermal or entropy terms and no spin–orbit coupling. They hold for this slab and coverage, and the slab's size wasn't varied for this case.", "The layer is one small, perfect patch, and its neighbours' rearranging adds noise to every energy. A molecule beside a gap, a step or an earlier loss may go much sooner. One that has made further bonds to the face or to its neighbours, which this layer leaves out, may go much later.", "These are calculated steps on ideal slabs, and no forecast of whether or where a film grows, even where the methods agree. A rule that we built on such steps called 22 of 50 published cases of selective deposition rightly (44%), where always saying “no selectivity” gets 25.", "The SiOCH slab may not be in its lowest form. "], "doubts": ["This is one patch of 1.5 nm² of one glass, whose sites differ from each other and from other patches'. It has strained small rings, and hollows about 5 Å deep. Its methyls are all on top, where a real low-k film also has them inside, and often pores."], "reactions": [{"sort": "leaving with a proton of the face's", "equation": "C₇H₁₈NO₃Si* + H* → C₇H₁₉NO₃Si", "reacting_bonds": {"where_the_path's_search_began": "with the proton of an OH bonded to one Si, for the first molecule that was tried", "bonds_to_form": ["H108–O106", "O107–Si71"], "bonds_to_break": ["O107–H108", "O106–Si71"]}, "outcome": "One saddle was found on the path. After that the atoms had to be dragged into the product's bonding, and fell out of it when they were let go, so the path's end is no minimum. The path's end lies 3.14 eV above the saddle.", "doubts": ["Some of these results are doubtful; see the notes after them."], "notes": ["Where two minima follow each other on the path, the saddle between them wasn't located. They can differ in conformation or in bonding."], "states": [{"state": "the path's start", "is": "a minimum", "energy_eV": 0.18, "lengths_Å": {"H108–O106": 3.54, "O107–Si71": 3.7, "O107–H108": 0.96, "O106–Si71": 1.6}}, {"state": "the saddle", "is": "a saddle", "energy_eV": 2.67, "lengths_Å": {"H108–O106": 1.01, "O107–Si71": 3.18, "O107–H108": 2.04, "O106–Si71": 1.74}, "angles_deg": {"O107–H108–O106": 150, "Si71–O106–H108": 100, "H108–O107–Si71": 42, "O106–Si71–O107": 67}, "imaginary_wavenumber_per_cm": 79, "bonded_neighbours_Å": {"Si71": "O78 1.58, O65 1.58, O66 1.62, O106 1.74", "O106": "H108 1.01, Si71 1.74, Si113 1.76", "O107": "Si72 1.60", "H108": "O106 1.01"}, "bader_charges_e": {"Si71": 3.35, "O106": -1.55, "O107": -1.6, "H108": 0.67}, "gap_eV": {"r²SCAN+rVV10": 4.44, "HSE06-D3(BJ)": 5.44}, "dipole_e_Å": 0.31}, {"state": "intermediate 1", "is": "a minimum", "energy_eV": 2.43, "lengths_Å": {"H108–O106": 0.98, "O107–Si71": 3.37, "O107–H108": 3.0, "O106–Si71": 1.76}, "other_bonds_since_the_reactants": "Si74–O107 formed"}, {"state": "the path's end", "is": "no minimum, but the point to which the atoms were dragged", "energy_eV": 5.82, "lengths_Å": {"H108–O106": 0.96, "O107–Si71": 2.28, "O107–H108": 3.45, "O106–Si71": 3.1}, "bonded_neighbours_Å": {"Si71": "O78 1.58, O65 1.61, O66 1.67, O50 1.99, O107 2.28", "O106": "H108 0.96, Si113 1.65", "O107": "Si72 1.71, Si74 1.89, Si71 2.28", "H108": "O106 0.96"}, "bader_charges_e": {"Si71": 3.29, "O106": -1.44, "O107": -1.64, "H108": 0.6}, "gap_eV": {"r²SCAN+rVV10": 3.71, "HSE06-D3(BJ)": 4.72}, "dipole_e_Å": -0.46, "other_bonds_since_the_reactants": "O50–Si71 and Si74–O107 formed"}, {"state": "the leaving gas", "is": "a molecule of SiC₇H₁₉NO₃", "lengths_Å": {"H108–O106": 0.96}, "bonded_neighbours_Å": {"O106": "H108 0.96, Si113 1.64", "H108": "O106 0.96"}, "bader_charges_e": {"O106": -1.43, "H108": 0.6}, "homo_lumo_gap_eV": {"r²SCAN+rVV10": 5.46, "HSE06-D3(BJ)": 5.96}}], "notes_on_the_results": {"doubts": ["At the saddle none of the step's own bonds is clearly forming or breaking: each is either well beyond a bond's length or little changed by the unstable mode, in which O107 moves most. So it's either a very loose saddle or that of another motion on the way, such as a group's turning. Values that rest on it are this path's, and a better path may lie lower.", "The surface after the step isn't the equation's product, since O107–Si71 parted again as it relaxed."]}}], "rates": {"about": "Rates are by transition-state theory, from each named method's energies on r²SCAN+rVV10's structures, with a value for each temperature. The spread is the range of the methods' logarithms. rev-vdW-DF2 and optB88-vdW are close kin, so their agreement shows little. Gases are ideal, with their translation, rigid rotation, symmetry number and spin. Every site is taken to cover 0.2 nm², to match the calculated one, to ignore its neighbours and to trap each molecule that strikes it while it's empty. Desorption follows from that by detailed balance. “At once” marks a constant over kT/h, about 10¹³ s⁻¹, where this theory fails and no spread is given. A reaction's rate is how fast an unreacted site is converted for good, if that were its only reaction. A layer's group that leaves as a molecule counts as lost only once it's in the gas. Tunnelling, other conformers and a weakly bound molecule's free gliding are left out, so the spread isn't the whole error. These are single steps on an ideal face, and not rates of growth.", "celsius": [150, 250, 350, 450], "reactions": [{"equation": "C₇H₁₈NO₃Si* + H* → C₇H₁₉NO₃Si", "note": "No path was found, so it has no rate."}]}, "run_times": ["r²SCAN+rVV10 relaxation, with the learned potential PET-MAD choosing the steps, 2 runs (106 to 137 atoms): 70 to 76 s each on 16 vCPUs (AMD EPYC).", "r²SCAN+rVV10 single point, with a search for lower electronic states, 6 runs (106 to 137 atoms): 56 to 96 s each on 16 vCPUs (AMD EPYC, Intel Xeon).", "search for the step's paths with the learned potential PET-MAD and D3(BJ) (137 atoms): 5,672 s on 32 vCPUs (Intel Xeon).", "r²SCAN+rVV10 search for saddles and their ends in the DFT code, with the learned potential PET-MAD choosing the steps (137 atoms): 3,647 s on 16 vCPUs (Intel Xeon).", "r²SCAN+rVV10 relaxation of a molecule in the DFT code, with the learned potential PET-MAD choosing the steps (31 atoms): 118 s on 16 vCPUs (Intel Xeon).", "r²SCAN+rVV10 single point of a molecule in the DFT code, with a search for lower electronic states (31 atoms): 53 s on 16 vCPUs (AMD EPYC).", "rev-vdW-DF2 single point, with a search for lower electronic states, 2 runs (137 atoms): 184 to 188 s each on 16 vCPUs (Intel Xeon).", "optB88-vdW single point, with a search for lower electronic states, 2 runs (137 atoms): 60 to 190 s each on 16 vCPUs (AMD EPYC, Intel Xeon).", "HSE06-D3(BJ) single point, with a search for lower electronic states, 2 runs (137 atoms): 292 to 298 s each on 16 vCPUs (Intel Xeon).", "ωB97M-V single point, with a search for lower electronic states, 2 runs (137 atoms): 658 to 700 s each on 16 vCPUs (AMD EPYC).", "search for the lowest product with the learned potential PET-MAD and D3(BJ) (137 atoms): 352 s on 32 vCPUs (AMD EPYC).", "rev-vdW-DF2 single point of a molecule in the DFT code, with a search for lower electronic states (31 atoms): 36 s on 16 vCPUs (AMD EPYC).", "optB88-vdW single point of a molecule in the DFT code, with a search for lower electronic states (31 atoms): 29 s on 16 vCPUs (AMD EPYC).", "HSE06-D3(BJ) single point of a molecule in the DFT code, with a search for lower electronic states (31 atoms): 69 s on 16 vCPUs (AMD EPYC).", "ωB97M-V single point of a molecule in the DFT code, with a search for lower electronic states (31 atoms): 102 s on 16 vCPUs (AMD EPYC).", "rev-vdW-DF2 single points on 2 structures in the DFT code, with a search for lower electronic states (137 atoms): 73 s on 16 vCPUs (AMD EPYC).", "optB88-vdW single points on 2 structures in the DFT code, with a search for lower electronic states (137 atoms): 114 s on 16 vCPUs (AMD EPYC).", "HSE06-D3(BJ) single points on 2 structures in the DFT code, with a search for lower electronic states (137 atoms): 736 s on 16 vCPUs (Intel Xeon).", "ωB97M-V single points on 2 structures in the DFT code, with a search for lower electronic states (137 atoms): 2,343 s on 16 vCPUs (Intel Xeon)."]}